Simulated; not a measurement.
{"formula": "Cs3Au2", "space_group": "Pnma", "property": "Bader charges", "method": {"name": "r²SCAN, with Bader's analysis of the density", "program": "our DFT code", "known_error": "In our tests on over 100 crystals, our DFT code's and VASP's mean charges of an element differed by 0.01 e in the median, and by about 0.3 e at most, in perchlorates, where our DFT code's match a calculation with all the electrons."}, "notes": ["A Bader charge is not an oxidation state: in a salt it's usually smaller, and in an alloy it also counts how the atoms share the space.", "Our own script averages the atoms' charges, and gives any maximum of the density on a bond between two like atoms of a non-metal or metalloid to those atoms.", "Electrons between the atoms, as in an electride, count as an atom's unless the density has a maximum there.", "The values leave out spin–orbit coupling."], "structure": {"cell": {"a": 14.074, "b": 5.015, "c": 13.757}, "sites": [["Cs", "4c", 0.0431, 0.25, 0.1262], ["Cs", "4c", 0.2312, 0.25, 0.8001], ["Cs", "4c", 0.3828, 0.25, 0.0492], ["Au", "4c", 0.3086, 0.25, 0.5006], ["Au", "4c", 0.4945, 0.25, 0.8117]], "relaxed_in": "r²SCAN", "starting_structure": "a calculated one from the Alexandria database"}, "values": {"mean_charges_e": {"Cs": 0.67, "Au": -1.0}, "mean_basin_volumes_Å3": {"Cs": 45.3, "Au": 53.4}}, "ground_state": {"method": "r²SCAN", "program": "our DFT code", "energy_above_hull_meV_per_atom": 28, "magnetic_order": "none"}, "run_times": {"this_property": ["Our DFT code, r²SCAN single point with Bader charges (20 atoms, 90 k-points): 32 s on 16 vCPUs (Intel Xeon)."]}}